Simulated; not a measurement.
{"formula": "TiTa4Nb4", "space_group": "I4/mmm", "property": "Bader charges", "method": {"name": "r²SCAN, with Bader's analysis of the density", "program": "our DFT code", "known_error": "In our tests on over 100 crystals, our DFT code's and VASP's mean charges of an element differed by 0.01 e in the median, and by about 0.3 e at most, in perchlorates, where our DFT code's match a calculation with all the electrons."}, "notes": ["A Bader charge is not an oxidation state: in a salt it's usually smaller, and in an alloy it also counts how the atoms share the space.", "Our own script averages the atoms' charges, and gives any maximum of the density on a bond between two like atoms of a non-metal or metalloid to those atoms.", "Electrons between the atoms, as in an electride, count as an atom's unless the density has a maximum there.", "The values leave out spin–orbit coupling."], "caution": "The crystal's structure or ground state is in some doubt; see the notes after the results.", "structure": {"cell": {"a": 9.88, "c": 3.305}, "sites": [["Ti", "2a", 0, 0, 0], ["Ta", "8h", 0.3333, 0.3333, 0], ["Nb", "8i", 0.3321, 0, 0]], "relaxed_in": "r²SCAN", "starting_structure": "a calculated one from the Alexandria database"}, "values": {"mean_charges_e": {"Ti": 0.96, "Ta": -0.26, "Nb": 0.02}, "mean_basin_volumes_Å3": {"Ti": 11.6, "Ta": 19.7, "Nb": 17.7}}, "ground_state": {"method": "r²SCAN", "program": "our DFT code", "energy_above_hull_meV_per_atom": 26, "magnetic_order": "antiferromagnetic"}, "notes_on_the_results": {"notes": ["The remaining notes are on the crystal's structure and ground state.", "Only some starts reach its moments, and DFT often gives such a metal moments that the real one lacks, so this one's may not be real."]}, "run_times": {"this_property": ["Our DFT code, r²SCAN single point with Bader charges (18 atoms, 324 k-points, spin-polarised): 1.7 min on 16 vCPUs (AMD EPYC)."]}}